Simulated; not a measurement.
{"formula": "SrCl2", "space_group": "Fm-3m", "property": "the optical frequencies, with the atoms that move in each", "method": {"name": "lattice dynamics at Γ, starting from the crystal as relaxed in vdW-DF2", "program": "VASP 6.6.1", "run_in": "vdW-DF2", "as_run": ["VASP calculated the vibrations at Γ from displacements in vdW-DF2, for the relaxed crystal."], "in_general": "The harmonic frequencies at the zone centre of the primitive cell are calculated in the ground state's own method and magnetic order, for a metal or an insulator. They leave out the longitudinal shift, anharmonicity and the rest of the zone, so they can't show that a crystal is stable. Against 15 or more crystals' measurements, r²SCAN's and HSE06's highest frequency was typically 2 or 3% off, more if soft. Our DFT code gives the force constants, or VASP the forces on displaced atoms, from which our own scripts take them. The scripts impose the crystal's symmetry and the acoustic sum rule, and find the modes."}, "notes": ["VASP calculated the vibrations at Γ from displacements in vdW-DF2, for the relaxed crystal."], "structure": {"cell": {"a": 7.114}, "sites": [["Sr", "4a", 0, 0, 0], ["Cl", "8c", 0.25, 0.25, 0.25]], "relaxed_in": "vdW-DF2", "starting_structure": "a measured one from the Crystallography Open Database"}, "values": {"lowest_optical_vibration_at_Γ_in_cm⁻¹": 134, "highest_vibration_at_Γ_without_the_longitudinal_shift_in_cm⁻¹": 179}, "notes_on_the_results": {"notes": ["Optical vibrations at Γ in cm⁻¹, each with the element that has the largest share of its kinetic energy: 134 (×3, 55% Cl), 179 (×3, 100% Cl). In a polar crystal these are the transverse frequencies.", "Each element's frequency in cm⁻¹, if one of its atoms moved in every primitive cell, all in step, with the other atoms held, as a root mean square over sites and directions: Sr 90 and Cl 145. The root mean square of all the frequencies at Γ, with the three acoustic ones as zero, is 129 cm⁻¹."]}, "run_times": {"this_calculation": ["VASP, vdW-DF2 forces in one displaced cell for Γ phonons, 2 runs (3 atoms, 5×5×5 k-mesh): 53 to 56 s each on 16 vCPUs (Intel Xeon)."]}}